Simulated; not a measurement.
{"formula": "TlAlS2", "space_group": "C2/c", "property": "Bader charges", "method": {"name": "r²SCAN+rVV10, with Bader's analysis of the density", "program": "our DFT code", "known_error": "In our tests on over 100 crystals, our DFT code's and VASP's mean charges of an element differed by 0.01 e in the median, and by about 0.3 e at most, in perchlorates, where our DFT code's match a calculation with all the electrons."}, "notes": ["A Bader charge is not an oxidation state: in a salt it's usually smaller, and in an alloy it also counts how the atoms share the space.", "Our own script averages the atoms' charges, and gives any maximum of the density on a bond between two like atoms of a non-metal or metalloid to those atoms.", "The values leave out spin–orbit coupling.", "The remaining notes are on the crystal's structure and ground state.", "The gap in r²SCAN+rVV10 is typically 20 to 30% too narrow, by our tests.", "With spin–orbit coupling a gap in r²SCAN+rVV10 is usually too narrow, so it needn't be nearer the real one than the gap without."], "caution": "The crystal's structure or ground state is in some doubt; see the notes after the results.", "values": {"mean_charges_e": {"Tl": 0.66, "Al": 2.34, "S": -1.5}, "mean_basin_volumes_Å3": {"Tl": 29.5, "Al": 5.1, "S": 31.7}}, "structure": {"cell": {"a": 10.259, "b": 10.257, "c": 15.133, "beta": 99.88}, "sites": [["Tl", "8f", 0.0361, 0.1881, 0.3886], ["Tl", "8f", 0.2155, 0.439, 0.1131], ["Al", "8f", 0.102, 0.1886, 0.6632], ["Al", "8f", 0.1453, 0.4357, 0.8378], ["S", "4e", 0, 0.4344, 0.25], ["S", "4e", 0, 0.9419, 0.25], ["S", "8f", 0.0437, 0.3124, 0.9287], ["S", "8f", 0.2062, 0.0631, 0.5748], ["S", "8f", 0.246, 0.1884, 0.2488]], "relaxed_in": "r²SCAN+rVV10", "starting_structure": "a calculated one from the Materials Project"}, "ground_state": {"method": "r²SCAN+rVV10", "program": "our DFT code", "energy_above_hull_meV_per_atom": 0, "magnetic_order": "none"}, "notes_on_the_results": {"notes": ["The remaining notes are on the crystal's structure and ground state.", "Learned potentials relaxed some other structures of this formula and put them higher, and DFT didn't calculate them, so one may still be lower."]}, "run_times": {"this_property": ["Our DFT code, r²SCAN+rVV10 single point with Bader charges (32 atoms, 48 k-points): 42 s on 16 vCPUs (AMD EPYC)."]}}